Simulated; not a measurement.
{"title": "Infrared bands before and after a step. AsH₃(g) → AsH₂* + H*, at the two atoms of one dimer (bare Si and bare Sn) on Si(001)-2×1", "sort": "dissociative adsorption", "process": "epitaxy on Si from the vapour, or its doping, pretreatment or contamination", "equation": "AsH₃(g) → AsH₂* + H*", "surface": "Si(001)-2×1: rows of dimers, eight to a cell. It is clean. The site is the two atoms of one dimer (Si and Sn), which are bare. In the equation, * marks a group on the surface.", "molecules": ["arsine"], "series": [{"series": "dissociative adsorption, as the site's atoms change (reaction: AsH₃(g) → AsH₂* + H*; crystal: Si; face: (001)-2×1; cover of the other sites: none; site: the two atoms of one dimer)", "what_changes": "the site's atoms", "here": "at the two atoms of one dimer (bare Si and bare Sn)"}, {"series": "dissociative adsorption, as the reaction changes (crystal: Si; face: (001)-2×1; cover of the other sites: none; at the two atoms of one dimer (bare Si and bare Sn))", "what_changes": "the reaction", "here": "AsH₃(g) → AsH₂* + H*"}], "method": {"structures": "The slab has 7 atomic layers, and was built at the bulk's r²SCAN+rVV10 lattice constants. Its lowest two layers are held, as is the underside's ending of H. The top's reconstruction and cover were chosen, and weren't tested against others. A learned potential (or in a few steps a rule) proposed the step's product, and r²SCAN+rVV10 in our DFT code relaxed it and the surface before the step. Lower forms may exist. The periodic cell is 15.37 by 15.37 Å at 90°, with about 10 Å of vacuum along z. For this record each method relaxed all but the 64 held atoms again, in that same cell, by our quasi-Newton optimiser on VASP's forces, to 0.015 eV/Å unless a doubt says otherwise.", "dft": "Plane-wave PAW DFT in VASP 6.6.1, with a cutoff of 520 eV, the single k-point (0.25, 0.25), Gaussian smearing of 0.02 eV, a dipole correction, and no spin unless a note says so. A value is r²SCAN+rVV10's unless it names another method.", "vibrations": "Each method's force constants are from central differences of its forces, at ±0.03 Å, or ±0.015 Å for an H on C, N, O, F or another H. Only the atoms whose positions are listed move: the added and the reacting groups, some other groups whose bond to H the step stretches, shortens or turns, and some of the atoms that hold them. The others are held in place, and atoms that a translation of the slab relates share their constants.", "bands": "A band gathers nearby modes with one assignment, and gives their summed intensity and their mean wavenumber, weighted by the intensities of r²SCAN+rVV10's modes. Another method's modes, and those with every moving H replaced by D, are matched by overlap, and left out where that is poor. Modes under 300 cm⁻¹ aren't given, nor the slab's own, nor most that are dark because like groups move out of phase. A band's coupling is the kinetic energy that the held neighbours would have as free masses, as a share of its own. It's stated from 4%, where the band is less sure, and the band is left out from 8%, or from 30% for a ligand's own motion. Some that are given still lie among the slab's own phonons, and would mix with them.", "assignments": "Our code makes the assignments, by each bond's share of the potential energy and the bends' kinetic energies. Shares are rough for bends, and for bonds in a ring or a bridge, so a name with a share under half is unsure too. “On” lists a group's bonded neighbours, and a dash says nothing of a bond's order. A force constant is the Cartesian one between the bond's two atoms, along the bond, and not a valence one.", "intensities": "An intensity is the usual double-harmonic one, per mole of cells, for only the named directions of the field. The normal one is from the slope of the whole cell's dipole, so it includes the slab's screening, and is that for a field in the vacuum. That slope is found from the forces in fields of ±0.1 V/Å. The in-plane one sums both directions, from PBEsol's Born charges by perturbation theory, with no dipole correction. These are rough on so few k-points, and what their sum misses zero by is taken off the slab's own heavy atoms. ", "anharmonicity": "“With anharmonicity” is an estimate for stretches of H, which takes each bond as a Morse oscillator whose exponent is from DFT's forces at ±0.06 Å, with one exponent for all of a carbon's H. It's rough for hydrogen-bonded groups."}, "known_errors": ["Against 31 measured bands of groups on semiconductors, r²SCAN+rVV10's wavenumbers (with anharmonicity for stretches of H, and otherwise harmonic) are a median 0.6% off, or 12 cm⁻¹, with 12 too high. 30 are within 6%, and the worst is 7% off. Of 23 differences of 20 cm⁻¹ or more between like bands, 23 have the right sign, and their median error is 30%. That passed our marks, which were a median of 2.5%, nine in ten within 6%, four signs in five, and differences to 50%.", "Intensities weren't checked on surfaces. In 21 measured bands of 8 small gases, r²SCAN+rVV10's are a median 18% off, and lie between 0.7 and 1.6 times the measured ones, which are themselves unsure by 10 to 20%.", "On 10 structures, letting one more shell of atoms move moved the bands above 1200 cm⁻¹ by a median of under 0.1% (at most 0.9%), and moved or split the lower ones by a median 0.7% (at most 7.4%). The former's intensities of over 10 km/mol changed by a median of under 1% (at most 87%).", "On 10 structures, a cutoff of 800 eV with finer grids (or on a metal a finer k-mesh and semicore shells) moved the bands above 1200 cm⁻¹ by a median 0.4% (at most 0.9%), and moved or split the lower ones by a median 0.2% (at most 2.1%). The former's intensities of over 10 km/mol changed by a median 3% (at most 25%).", "Wavenumbers are unscaled, and are for this one structure at rest, with its periodic images moving in phase. Overtones, Fermi resonances, line widths, temperature, other conformers and sites, and coupling to groups that are held are all left out."], "after_the_step": {"moving_atoms": "SnSiAsH₃", "modes_given": "9 of 18", "bands": [{"assignment": "As–H stretch of AsH₂ on Si", "at": "As145", "modes": 1, "harmonic_per_cm": {"r²SCAN+rVV10": 2148, "rev-vdW-DF2": 2055, "PBEsol": 2068}, "with_anharmonicity_per_cm": 2069, "harmonic_with_D_per_cm": 1529, "normal_intensity_km_per_mol": {"r²SCAN+rVV10": 3.1, "rev-vdW-DF2": 2.8, "PBEsol": 2.0}, "in_plane_intensity_km_per_mol": {"PBEsol": 47}, "bond_Å": {"r²SCAN+rVV10": 1.524, "rev-vdW-DF2": 1.54, "PBEsol": 1.537}, "force_constant_eV_per_Å2": 16.4}, {"assignment": "As–H stretch of AsH₂ on Si", "at": "As145", "modes": 1, "harmonic_per_cm": {"r²SCAN+rVV10": 2075, "rev-vdW-DF2": 1973, "PBEsol": 1950}, "with_anharmonicity_per_cm": 1982, "harmonic_with_D_per_cm": 1478, "normal_intensity_km_per_mol": {"r²SCAN+rVV10": 0.3, "rev-vdW-DF2": 0.4, "PBEsol": 0.5}, "in_plane_intensity_km_per_mol": {"PBEsol": 26}, "bond_Å": {"r²SCAN+rVV10": 1.53, "rev-vdW-DF2": 1.547, "PBEsol": 1.549}, "force_constant_eV_per_Å2": 15.6}, {"assignment": "Sn–H stretch of SnH on three Si", "at": "Sn12", "modes": 1, "harmonic_per_cm": {"r²SCAN+rVV10": 1871, "rev-vdW-DF2": 1783, "PBEsol": 1821}, "with_anharmonicity_per_cm": 1803, "harmonic_with_D_per_cm": 1328, "normal_intensity_km_per_mol": {"r²SCAN+rVV10": 33, "rev-vdW-DF2": 32, "PBEsol": 28}, "in_plane_intensity_km_per_mol": {"PBEsol": 85}, "bond_Å": {"r²SCAN+rVV10": 1.715, "rev-vdW-DF2": 1.732, "PBEsol": 1.721}, "force_constant_eV_per_Å2": 12.4}, {"assignment": "scissor of AsH₂ on Si", "at": "As145", "modes": 1, "harmonic_per_cm": {"r²SCAN+rVV10": 967, "rev-vdW-DF2": 936, "PBEsol": 921}, "harmonic_with_D_per_cm": 688, "normal_intensity_km_per_mol": {"r²SCAN+rVV10": 0.3, "rev-vdW-DF2": 0.2, "PBEsol": 0.1}, "in_plane_intensity_km_per_mol": {"PBEsol": 48}}, {"assignment": "rock of AsH₂ on Si", "at": "As145", "modes": 1, "harmonic_per_cm": {"r²SCAN+rVV10": 632, "rev-vdW-DF2": 610, "PBEsol": 609}, "harmonic_with_D_per_cm": 464, "normal_intensity_km_per_mol": {"r²SCAN+rVV10": 2.0, "rev-vdW-DF2": 2.7, "PBEsol": 4.1}, "in_plane_intensity_km_per_mol": {"PBEsol": 38}}, {"assignment": "wag of AsH₂ on Si", "at": "As145", "modes": 1, "harmonic_per_cm": {"r²SCAN+rVV10": 596, "rev-vdW-DF2": 580, "PBEsol": 569}, "harmonic_with_D_per_cm": 443, "normal_intensity_km_per_mol": {"r²SCAN+rVV10": 5.3, "rev-vdW-DF2": 4.8, "PBEsol": 3.9}, "in_plane_intensity_km_per_mol": {"PBEsol": 61}}, {"assignment": "bend of SnH on three Si", "at": "Sn12", "modes": 2, "harmonic_per_cm": {"r²SCAN+rVV10": 459, "rev-vdW-DF2": 434, "PBEsol": 441}, "range_per_cm": [454, 460], "harmonic_with_D_per_cm": 325, "normal_intensity_km_per_mol": {"r²SCAN+rVV10": 0.3, "rev-vdW-DF2": 0.3, "PBEsol": 0.3}, "in_plane_intensity_km_per_mol": {"PBEsol": 780}}, {"assignment": "Si–As stretch of AsH₂ on Si", "at": "As145", "share_percent": 58, "mixed_with": "motion of the slab's own bonds (39%)", "coupling_percent": 6, "modes": 1, "harmonic_per_cm": {"r²SCAN+rVV10": 399, "rev-vdW-DF2": 381, "PBEsol": 389}, "harmonic_with_D_per_cm": 411, "normal_intensity_km_per_mol": {"r²SCAN+rVV10": 1.2, "rev-vdW-DF2": 1.2, "PBEsol": 1.0}, "in_plane_intensity_km_per_mol": {"PBEsol": 49}, "bond_Å": {"r²SCAN+rVV10": 2.38, "rev-vdW-DF2": 2.401, "PBEsol": 2.383}, "force_constant_eV_per_Å2": 8.2}], "agreement": "rev-vdW-DF2's wavenumbers lie a mean 4.2% below r²SCAN+rVV10's, and it agrees on the order of 6 of 6 pairs of bands 20 to 200 cm⁻¹ apart. PBEsol's wavenumbers lie a mean 4.0% below r²SCAN+rVV10's, and it agrees on the order of 6 of 6 pairs of bands 20 to 200 cm⁻¹ apart.", "positions_Å": "Si11 8.12 7.69 13.79; Sn12 10.73 7.69 14.01; As145 7.13 7.57 15.95; H146 11.44 7.69 15.57; H147 5.73 7.70 15.36; H148 7.24 9.08 16.12"}, "difference_spectrum": {"about": "r²SCAN+rVV10's harmonic spectrum of the moving groups alone, after the step less before, for a field along the normal, with Gaussian lines 20 cm⁻¹ wide at half height. These are its largest peaks above 1030 cm⁻¹ that come from the bands given, each as the km/mol of one line of the same height. A band that only shifts makes a loss beside a gain, though one of the two can be too low or too weak to be listed. Gases aren't included. Nor are any groups that were held, whose intensities can change by as much or more, as an adsorbate screens or turns them.", "peaks": [{"per_cm": 2148, "gain": 3.1, "mostly": "As–H stretch of AsH₂ on Si"}, {"per_cm": 1871, "gain": 33, "mostly": "Sn–H stretch of SnH on three Si"}]}, "notes": ["No bands were calculated before the step, where the reacting site has only bare atoms."], "run_times": ["r²SCAN+rVV10 relaxation in VASP, after a rough warm-up in PBEsol (148 atoms): 861 s on 32 vCPUs (AMD EPYC).", "r²SCAN+rVV10 force constants and dipole derivatives by finite differences in VASP, after a rough warm-up in PBEsol, 2 runs (148 atoms): 6,358 to 7,914 s each on 32 vCPUs (AMD EPYC).", "r²SCAN+rVV10 forces in two fields along the normal in VASP, after a rough warm-up in PBEsol (148 atoms): 1,669 s on 32 vCPUs (AMD EPYC).", "rev-vdW-DF2 relaxation in VASP, after a rough warm-up in PBEsol (148 atoms): 1,032 s on 16 vCPUs (AMD EPYC).", "rev-vdW-DF2 force constants and dipole derivatives by finite differences in VASP, after a rough warm-up in PBEsol (148 atoms): 12,363 s on 16 vCPUs (AMD EPYC).", "rev-vdW-DF2 forces in two fields along the normal in VASP, after a rough warm-up in PBEsol (148 atoms): 1,337 s on 16 vCPUs (AMD EPYC).", "PBEsol relaxation in VASP, after a rough warm-up in PBEsol (148 atoms): 1,127 s on 16 vCPUs (AMD EPYC).", "PBEsol force constants and dipole derivatives by finite differences in VASP, after a rough warm-up in PBEsol (148 atoms): 7,973 s on 16 vCPUs (AMD EPYC).", "PBEsol Born charges by perturbation theory in VASP, after a rough warm-up in PBEsol (148 atoms): 2,617 s on 16 vCPUs (AMD EPYC).", "PBEsol forces in two fields along the normal in VASP, after a rough warm-up in PBEsol (148 atoms): 701 s on 16 vCPUs (AMD EPYC)."]}